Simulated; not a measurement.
{"formula": "Mn5Si", "space_group": "Cmmm", "property": "electric field gradients and quadrupole couplings", "method": {"name": "r²SCAN", "program": "dft", "known_error": "In our tests on 74 crystals, none a known magnet or with a U, 83 quadrupole couplings lay typically 10% from the measured ones, but small ones can be far off, and in four salts with nearly degenerate d orbitals Fe's Mössbauer splittings were mostly 1.6 to 3 times too large."}, "notes": ["The gradients are for atoms at rest. Vzz is the tensor's principal value of largest size. A coupling is the size of eQVzz/h, for the isotope's tabulated quadrupole moment Q (Stone, IAEA, INDC(NDS)-0833, 2021). A site's number counts its element's sites in the structure's order.", "The remaining notes are on the crystal's structure and ground state.", "r²SCAN can give a metal moments that are too large, or that the real one lacks, and can choose the wrong order.", "r²SCAN's large moments on Mn made several metals' volumes over 5% too large in our tests."], "caution": "Some of these results are doubtful; see the notes after them.", "values": {"sites": {"Mn1": {"Vzz_1e21_V_per_m2": -4.64, "asymmetry": 0.14, "Vzz_axis": "along b", "isotope": "55Mn", "quadrupole_coupling_size_MHz": 37.0, "highest_NQR_line_MHz": 11.1}, "Mn2": {"Vzz_1e21_V_per_m2": -2.98, "asymmetry": 0.33, "isotope": "55Mn", "quadrupole_coupling_size_MHz": 23.8, "highest_NQR_line_MHz": 7.0}, "Mn3": {"Vzz_1e21_V_per_m2": -3.19, "asymmetry": 0.01, "isotope": "55Mn", "quadrupole_coupling_size_MHz": 25.4, "highest_NQR_line_MHz": 7.63}, "Si": {"Vzz_1e21_V_per_m2": 0.57, "asymmetry": 0.5}}}, "structure": {"cell": {"a": 3.837, "b": 10.786, "c": 3.827}, "sites": [["Mn", "2a", 0, 0, 0], ["Mn", "4i", 0, 0.3375, 0], ["Mn", "4j", 0, 0.1643, 0.5], ["Si", "2c", 0.5, 0, 0.5]], "relaxed_in": "r²SCAN", "starting_structure": "a guess, made by putting other elements into a known structure and scaling its cell"}, "ground_state": {"method": "r²SCAN", "program": "dft", "energy_above_hull_meV_per_atom": 44, "magnetic_order": "ferrimagnetic", "kind_of_order_is_decided_in_this_method": false}, "notes_on_the_results": {"notes": ["By Löwdin's projections, Mn1's d orbitals hold 5.77 electrons, and dxy + dx²−y² − (dxz + dyz)/2 − dz² is −0.11, with z along the axis of Vzz; Mn2's d orbitals hold 5.80 electrons, and dxy + dx²−y² − (dxz + dyz)/2 − dz² is −0.10, with z along the axis of Vzz; Mn3's d orbitals hold 5.79 electrons, and dxy + dx²−y² − (dxz + dyz)/2 − dz² is −0.11, with z along the axis of Vzz. These counts move charge from anions to cations, so they compare only between sites with like neighbours, and to about 0.03 electron. A positive imbalance makes Vzz more positive, but uneven p orbitals, which aren't counted, often outweigh it.", "At Si, a coarser mesh of k-points may change the gradient by up to a quarter, or by 0.04 × 10²¹ V/m² where it is small.", "The gradients are those of the magnetic state, whose order, uneven filling of the orbitals or slight distortion can give a site a gradient or an asymmetry that the structure's symmetry forbids. Where it makes a site's atoms differ, the largest is given. Vzz runs from −2.98 to +2.10 at Mn2 and from −3.19 to +2.02 at Mn3. An NQR line leaves out the hyperfine field of that order, which would split it.", "The remaining notes are on the crystal's structure and ground state.", "The magnetic order is undecided, since most of the net moment is that of Mn spins, alone or in chains or layers, on which the other spins' couplings largely cancel, and no order was obtained that differs only in that these alternate.", "A non-collinear magnetic order, of which none was calculated, is likely to be lower.", "In its magnetic order, a distortion shifts atoms by up to 0.09 Å, which is averaged out in the structure that is given."]}, "run_times": {"this_property": ["r²SCAN single point with electric field gradients, 2 runs (6 atoms, spin-polarised): 62 s (2,304 k-points) and 96 s (4,992 k-points) on 16 vCPUs (AMD EPYC).", "r²SCAN single point (6 atoms, 1,200 k-points, spin-polarised): 1.8 min on 4 vCPUs (Intel Xeon).", "Together these used 49 vCPU-minutes."]}}